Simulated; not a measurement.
{"fragment": "AlCl2", "formula": "AlCl2", "face": "γ-TiAl(110)", "about": "Part of a network of reactions for the thermal atomic layer deposition of TiAl on itself. The slab was cut from the crystal at rev-vdW-DF2's lattice (a = 2.808, c = 4.064 Å), and is 8.4 Å thick, with its lowest 57% of atoms held and Al outermost. Its indices are those of the usual four-atom cell, whose a is √2 times that one. In rev-vdW-DF2 it had the lowest surface energy, by only 1 to 3%, of 8 endings of 5 low-index faces that aren't polar, each in its smallest cell, at chemical potentials midway between those of the film's equilibria with its two neighbouring solids. In rev-vdW-DF2's tests of this slab with Cl, CO and an adatom, a finer k-mesh than the energies' moved an energy of adsorption by up to 0.02 eV (1.3%), a wider cell (where the site was the same) by 0.02 eV (1.4%), and more held layers by 0.09 eV (6.0%), where the percentages are of those energies' mean size. The film is taken to be this form of the crystal, though it may grow in another, or be amorphous. The clean slab has no moment in rev-vdW-DF2, but r²SCAN+rVV10 has a magnetic state that is 5 meV an atom lower, which isn't used.", "method": "Plane-wave PAW DFT. rev-vdW-DF2 made the structures and vibrations, from starts that learned potentials proposed, and r²SCAN+rVV10, optB88-vdW and RPBE are single points on those structures. optB88-vdW is close kin to rev-vdW-DF2, so their agreement shows little, and RPBE has no dispersion, so it binds large fragments too weakly. A star marks what is adsorbed. Each fragment is alone in its cell on a clean face, where a film that grows is crowded and rough. Energies are electronic, with no zero-point energy unless they say so. The slab is Al48Ti36, with its lowest 48 atoms held, in a cell of 1.37 nm² by 25 Å, with a dipole correction. Its k-mesh is 2×2 shifted for structures and 3×3 for energies, which are extrapolated from a Gaussian smearing of 0.2 eV. Each energy had a search for lower electronic states. rev-vdW-DF2's also tested for a magnet, and the other methods have spin only where it found one. Free molecules and solids were relaxed in rev-vdW-DF2 too, in cells and meshes of their own, and each method has one cutoff for them and the slab. Atoms count as bonded within 1.22 times the sum of their covalent radii plus 0.1 Å, and hollows of different stacking aren't told apart. Wavenumbers are with the slab held still, so by the reduced mass the stretch of a bond to one of its atoms is too low, by up to about half where that atom is much the lighter.", "search": "The learned potential PET-MAD relaxed 112 starts, which were made by docking it at random sites. It then tried 64 changes to the lowest. Another learned potential relaxed 144 more starts. DFT relaxed 4 of the proposed structures.", "known_errors": ["Against 9 binding energies of H, O and small molecules on Ru, Rh and Ir, derived from measurements, the mean absolute error was 0.33 eV (29% of the mean size) in rev-vdW-DF2, 0.49 (43%) in r²SCAN+rVV10, 0.33 (29%) in optB88-vdW and 0.29 (25%) in RPBE. In rev-vdW-DF2, all of them were too strong. RPBE's error is mostly that of NH₃ and two alkanes, which it binds too weakly or not at all. In rev-vdW-DF2, 7 differences between them of over 0.2 eV (0.61 on average) were 25% off, and 100% had the right sign. So rev-vdW-DF2 missed our pass mark (0.2 eV and 25%, with differences under 50% off and 85% right in sign). Trends between faces are barely tested. No measured case had a halogen, a precursor or a large ligand, or was on Mo or a compound.", "In all 26 whole reactions that were checked against tabulated enthalpies (of metal halides, carbonyls and RuO₄), all four methods put the way from the gaseous precursor to the film too far uphill, by a mean 1.6 to 1.9 eV a molecule (47% to 57% of the mean size). Their spread doesn't show this error, and how it's shared among the steps is unknown.", "A random 75 early fragments were searched again, about three times as hard and from another seed. In rev-vdW-DF2 that found a state over 0.1 eV lower (3% of a mean formation energy) in 6 of them, by at most 0.8 eV. The larger ones among them had had about 50 to 65 starts on PET-MAD, where later ones have 112."], "first_starts_that_became_something_else_on_PET-MAD": {"AlCl* + Cl*": 4}, "formation_energy_eV": {"reaction": "Al(solid) + 2 HCl(g) → AlCl2* + H2(g)", "rev-vdW-DF2": -3.51, "r²SCAN+rVV10": -3.68, "optB88-vdW": -3.69, "RPBE": -2.94, "range": "0.75 eV, 22% of their mean size (0.18 eV without RPBE)", "signs": "agree"}, "in_rev-vdW-DF2": {"bonded": "Al to 4 Al and 1 Ti; Cl to 1 Al (×2)", "bonds_to_the_slab_Å": {"Al1–Ti(s)": [2.58], "Al1–Al(s)": [2.83, 2.83, 2.85, 2.85], "Cl2–Al(s)": [2.7], "Cl3–Al(s)": [2.66]}, "own_bonds_Å": {"Al1–Cl2": 2.23, "Al1–Cl3": 2.24}, "bader_charge_e": -0.78, "bader_charges_e": {"Al1": 0.92, "Cl2": -0.85, "Cl3": -0.85}, "work_function_eV": {"clean": 4.29, "with_it": 4.61}, "d_band_centre_of_the_bonded_atoms_when_clean_eV": 1.13, "largest_move_of_a_slab_atom_Å": 0.13, "wavenumbers_cm-1": "34 57 60 118 120 169 189 397 411", "poses_and_their_eV_above_it_on_the_structures_mesh": [["Al to 4 Al and 1 Ti; Cl to 1 Al (×2)", 0.0], ["Al to 4 Al and 1 Ti; Cl to 1 Al (×2)", 0.11]], "structure_Å": "Al1 0.00 0.00 1.28; Cl2 -1.38 1.10 2.64; Cl3 1.40 -1.12 2.62; Ti(s) 0.00 0.00 -1.29; Al(s) -2.11 -1.41 -0.03; Al(s) 2.14 -1.41 0.08; Al(s) -2.14 1.41 0.07; Al(s) 2.11 1.41 -0.03"}, "run_times": ["a search for a fragment's poses with the learned potential PET-MAD (87 atoms): 459 s on 16 vCPUs (AMD EPYC).", "relaxations with a learned potential, and not DFT (87 atoms): 17 s on one shared H100.", "rev-vdW-DF2 relaxation of a slab, 5 runs (84 to 87 atoms): 24 to 407 s each on 16 vCPUs (AMD EPYC, Intel Xeon).", "rev-vdW-DF2 single point on a slab, with a search for lower electronic states, 3 runs (84 to 87 atoms): 22 to 355 s each on 16 vCPUs (AMD EPYC, Intel Xeon).", "r²SCAN+rVV10 single point on a slab, with a search for lower electronic states, 2 runs (84 to 87 atoms): 85 to 126 s each on 16 vCPUs (AMD EPYC).", "optB88-vdW single point on a slab, with a search for lower electronic states, 2 runs (84 to 87 atoms): 35 to 65 s each on 16 vCPUs (AMD EPYC).", "RPBE single point on a slab, with a search for lower electronic states, 2 runs (84 to 87 atoms): 26 s each on 16 vCPUs (AMD EPYC).", "rev-vdW-DF2 force constants of an adsorbate by finite differences in the DFT code (87 atoms): 206 s on 16 vCPUs (AMD EPYC)."]}